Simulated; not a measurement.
{"material": "MgY on ZnO(0001)", "family": "contacts to zinc oxide and gallium oxide", "design": {"semiconductor": "ZnO", "face": "(0001)", "contact": "MgY"}, "name": "MgY on ZnO(0001)", "semiconductor": "ZnO", "semiconductor_face": "(0001)", "contact": "MgY", "contact_structure": "relaxed from COD 1539461", "contact_space_group": "Pm-3m", "spin": "none, so any magnetic order is left out", "terminating_element": null, "segregated_element": null, "method": "Periodic cells of alternating semiconductor and contact, each with two interfaces and its own orientation of the contact, which takes the strain. The learned potential PET-MAD chose each cell's endings and arrangement. Our DFT code then relaxed all but the semiconductor's middle in r²SCAN (PAW, 480 eV). A barrier joins r²SCAN's Fermi level to the bulk's HSE06 band edges through the electrostatic potential in that middle, with spin–orbit coupling in the valence edge. It is the named face's, and the interface energy is the mean of that face's and the opposite one's. The interface energy is against the bulk semiconductor and the strained contact, whose strain energy is the learned potential's, at the chemical potentials given, which are in the middle of any range that is left free, and against the pure element for any added atoms. That with no reservoir has each cell at the potentials that favour it least, of those that the two crystals allow. A relaxation has settled once its forces are under 0.12 eV/Å and the next step promises under 0.03 eV, or once they are under 0.35 eV/Å and two steps have gained under 0.03 eV.", "check_against_measurements": {"summary": "This method failed its comparison with measurements on such contacts. Against published electron barriers of 28 contacts on ZnO and β-Ga₂O₃, it was 0.57 eV off (root mean square), and 0.28 eV too low on average. The difference between two contacts was 0.75 eV off, which is worse than the 0.25 eV of predicting none, as it makes barriers vary with the metal far more than measured ones do. Compounds and interface energies are unchecked. That comparison came before the search was made to favour stoichiometric faces, and a rerun of most of its cases was still worse than predicting none. The calculated gaps of ZnO and β-Ga₂O₃ are only 2.50 and 4.19 eV, against a measured 3.35 (as quoted in Allen's thesis, University of Canterbury, 2008) and 4.88 (as quoted by Mock et al., Physical Review B 96, 245205, 2017), so hole barriers are probably too low. So these values are this method's, and aren't known to be a real contact's.", "properties": {}}, "notes": ["on this polar face the barrier is rough, as the potential's slope in the semiconductor's middle is followed in a straight line to the face", "every interface is clean and at 0 K; the search lets the outer 3 to 4 Å of each crystal mix, which for a reactive metal can take up most or all of the contact, as that may be only 11 Å thick", "the search is short and can miss the lowest arrangement, and the barriers have no image lowering or band bending", "the k-mesh is shifted to leave out the zone's centre, so states at a band's very edge aren't sampled; a negative barrier means that the Fermi level lies in the band, and its size is rough", "VASP supplied the band edges' small steps from the k-mesh to the true extrema, and the spin–orbit shift", "in choosing the cells, any more or less O than a stoichiometric face has was priced at whichever end of the semiconductor's range of chemical potentials favours it least", "the search could add or remove outer atoms, so the element that meets the contact needn't be the one that usually ends this face"], "caution": "Some of these results are doubtful; see the notes after them.", "electron_barrier_eV": -0.09, "hole_barrier_eV": 2.59, "hse06_band_gap_eV": 2.5, "interface_energy_J_per_m2": -8.84, "interface_energy_with_no_reservoir_J_per_m2": -6.36, "values_are": "means over the cells", "cells_without_a_result": 0, "barrier_standard_error_eV": 0.27, "barrier_standard_error_is": "from the 0.27 eV by which such a contact's cells usually scatter", "chemical_potentials_against_the_elements_eV": {"Zn": -1.64, "O": -1.64, "Mg": -0.13, "Y": -0.13}, "cells": [{"contact_face": "(111)", "contact_strains_percent": [3.9, 3.9], "area_angstrom2": 27.3, "formula": "Mg6O29Y8Zn24", "electron_barrier_eV": -0.09, "hole_barrier_eV": 2.59, "interface_energy_J_per_m2": -8.84, "rough_electron_barrier_at_the_opposite_face_eV": 0.01, "depth_of_the_deepest_atom_whose_bonding_differs_from_the_bulks_angstrom": 5.2, "k_mesh": [6, 6, 1], "largest_force_eV_per_angstrom": 0.07, "relaxation_settled": true, "thickest_mixed_layer_angstrom": 4.8, "contact_atoms": 14, "contact_atoms_over_3.6_angstrom_from_the_semiconductors": 1, "structure_from_the_learned_potential": {"lattice_angstrom": [[0.0, 5.61, 0.0], [-4.858, -2.805, 0.0], [-2.201, -2.237, 36.637]], "species": ["O", "O", "O", "Y", "Mg", "O", "O", "Y", "Zn", "Zn", "Zn", "O", "O", "O", "Zn", "Zn", "Zn", "O", "O", "O", "Zn", "Zn", "Zn", "O", "O", "O", "Zn", "Zn", "Zn", "O", "O", "O", "Zn", "Zn", "Zn", "O", "O", "O", "Zn", "Zn", "Zn", "O", "O", "O", "Zn", "Zn", "Zn", "Zn", "Zn", "Zn", "Mg", "O", "O", "O", "Y", "Y", "Y", "O", "O", "O", "Mg", "Y", "Mg", "Y", "Mg", "Y", "Mg"], "cartesian_positions_angstrom": [[-1.374, 2.138, -16.602], [-3.091, -0.739, -15.651], [-4.324, 2.398, -15.286], [-1.162, 3.79, -15.003], [-3.978, -1.671, -14.023], [-0.569, 2.209, -13.579], [-2.315, 4.089, -13.139], [-1.434, 2.829, -11.794], [-3.811, 1.517, -10.155], [-1.583, -0.101, -10.069], [-4.093, -1.342, -10.022], [-3.274, 1.852, -8.18], [-1.619, -0.882, -8.166], [-4.812, -0.963, -8.148], [-1.614, 2.809, -7.628], [-3.236, 0.014, -7.438], [-4.852, 2.792, -7.436], [-3.237, 0.004, -5.499], [0.001, 0.0, -5.497], [-1.62, 2.805, -5.623], [-0.023, 1.884, -4.898], [-1.62, 4.646, -4.896], [-3.213, 1.885, -4.894], [0.0, 1.87, -2.929], [-1.619, 4.675, -2.929], [-3.239, 1.87, -2.929], [-3.239, 0.0, -2.296], [0.0, 0.0, -2.296], [-1.619, 2.805, -2.296], [-3.239, 0.0, -0.316], [0.0, 0.0, -0.316], [-1.619, 2.805, -0.316], [0.0, 1.87, 0.316], [-1.619, 4.675, 0.316], [-3.239, 1.87, 0.316], [0.0, 1.87, 2.296], [-1.619, 4.675, 2.296], [-3.239, 1.87, 2.296], [-3.239, 0.0, 2.929], [0.0, 0.0, 2.929], [-1.619, 2.805, 2.929], [-3.24, -0.013, 4.929], [-0.003, -0.016, 4.93], [-1.619, 2.83, 4.925], [-0.013, 1.86, 5.576], [-1.622, 4.681, 5.642], [-3.224, 1.861, 5.579], [-3.944, 0.278, 7.774], [-3.982, 3.119, 7.794], [-1.557, 1.472, 7.758], [-1.563, 4.46, 9.283], [-1.559, 2.905, 10.564], [-0.244, 5.181, 10.631], [-2.864, -0.421, 10.639], [-4.796, -1.178, 11.012], [-3.173, 1.628, 11.099], [-1.554, 4.431, 12.399], [-1.575, 1.092, 12.816], [-3.496, 3.272, 12.823], [-4.446, 0.508, 12.822], [-4.796, -1.188, 13.971], [-3.173, 1.62, 14.382], [-1.514, 4.535, 16.122], [-4.748, -1.063, 17.152], [-3.03, 1.727, 17.823], [-1.736, 4.5, 19.54], [-5.205, -1.096, 20.451]]}, "structure_relaxed_in_r2scan": {"lattice_angstrom": [[0.0, 5.61, 0.0], [-4.858, -2.805, 0.0], [-2.246, -2.261, 36.674]], "species": ["O", "O", "O", "Y", "Mg", "O", "O", "Y", "Zn", "Zn", "Zn", "O", "O", "O", "Zn", "Zn", "Zn", "O", "O", "O", "Zn", "Zn", "Zn", "O", "O", "O", "Zn", "Zn", "Zn", "O", "O", "O", "Zn", "Zn", "Zn", "O", "O", "O", "Zn", "Zn", "Zn", "O", "O", "O", "Zn", "Zn", "Zn", "Zn", "Zn", "Zn", "Mg", "O", "O", "O", "Y", "Y", "Y", "O", "O", "O", "Mg", "Y", "Mg", "Y", "Mg", "Y", "Mg"], "cartesian_positions_angstrom": [[-1.381, 2.137, -16.639], [-3.095, -0.707, -15.676], [-4.31, 2.401, -15.311], [-1.159, 3.795, -15.026], [-3.975, -1.643, -14.055], [-0.6, 2.196, -13.624], [-2.301, 4.107, -13.182], [-1.451, 2.818, -11.826], [-3.84, 1.496, -10.15], [-1.592, -0.095, -10.023], [-4.142, -1.313, -10.009], [-3.277, 1.835, -8.182], [-1.613, -0.893, -8.141], [-4.81, -0.974, -8.102], [-1.619, 2.796, -7.647], [-3.233, 0.005, -7.435], [-4.843, 2.78, -7.433], [-3.236, 0.0, -5.488], [0.003, -0.007, -5.486], [-1.623, 2.8, -5.621], [-0.024, 1.881, -4.907], [-1.619, 4.641, -4.903], [-3.211, 1.882, -4.898], [0.0, 1.87, -2.929], [-1.619, 4.675, -2.929], [-3.239, 1.87, -2.929], [-3.239, 0.0, -2.296], [0.0, 0.0, -2.296], [-1.619, 2.805, -2.296], [-3.239, 0.0, -0.316], [0.0, 0.0, -0.316], [-1.619, 2.805, -0.316], [0.0, 1.87, 0.316], [-1.619, 4.675, 0.316], [-3.239, 1.87, 0.316], [0.0, 1.87, 2.296], [-1.619, 4.675, 2.296], [-3.239, 1.87, 2.296], [-3.239, 0.0, 2.929], [0.0, 0.0, 2.929], [-1.619, 2.805, 2.929], [-3.223, -0.011, 4.921], [0.014, -0.016, 4.909], [-1.607, 2.828, 4.906], [-0.001, 1.86, 5.597], [-1.602, 4.679, 5.569], [-3.209, 1.868, 5.59], [-4.051, 0.329, 7.796], [-4.038, 3.093, 7.787], [-1.578, 1.507, 7.753], [-1.549, 4.447, 9.281], [-1.559, 2.904, 10.618], [-0.24, 5.182, 10.664], [-2.862, -0.425, 10.656], [-4.793, -1.181, 11.074], [-3.172, 1.622, 11.137], [-1.552, 4.426, 12.397], [-1.566, 1.087, 12.868], [-3.501, 3.278, 12.861], [-4.445, 0.499, 12.857], [-4.783, -1.186, 14.022], [-3.173, 1.62, 14.4], [-1.512, 4.541, 16.169], [-4.738, -1.059, 17.193], [-2.998, 1.712, 17.83], [-1.774, 4.493, 19.554], [-5.246, -1.104, 20.481]]}}], "notes_on_the_results": {"notes": ["in cell 1 one or more of the contact's atoms have at least four O neighbours, as in their oxide, which the mixed layer's thickness can miss; the barrier is that of this reacted interface", "in cell 1 the two interfaces together hold much more O than the semiconductor's formula gives, as the search could add and remove atoms; a real contact with less O to draw on could have another barrier", "at electron barriers under 0.37 eV the Fermi level is inside r²SCAN's own conduction band, whose electrons may hold the barrier up", "in its cell the two crystals have mixed, so the interface isn't abrupt: the barrier there is that of the mixed layer found, and not of the contact's own crystal and face, and the interface energy includes the heat of that reaction, as far as this thin cell and short search let it go", "the search could add or remove atoms at the chemical potentials given, as if from a reservoir, and the interface energy includes what that gained; had the two crystals been their only source, with pure elements left over, the same cells would give −6.36 J/m², or less if those elements reacted in turn"]}, "run_times": ["structure search with the learned potential PET-MAD, 2 runs (67 to 109 atoms): 534 to 545 s each on 16 vCPUs (AMD EPYC).", "r²SCAN relaxation in our DFT code (67 atoms): 60 s on 16 vCPUs (AMD EPYC).", "r²SCAN single point in our DFT code (67 atoms): 98 s on 16 vCPUs (AMD EPYC)."]}